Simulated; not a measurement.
{"formula": "Sr2Bi2O2Se3", "space_group": "C2/m", "property": "band gap", "method": {"name": "HSE06, without phonons or spin–orbit coupling, but for the values that name the coupling", "program": "dft", "known_error": "In our tests on 56 compounds of Tl, Pb or Bi, HSE06 without spin–orbit coupling missed the measured gap by 0.5 eV on average, and was usually too wide."}, "notes": ["The change that spin–orbit coupling makes to the gap is from HSE06 made self-consistent with it.", "In our tests on 16 gaps under 4 eV, HSE06 with the coupling was 0.2 eV narrower than measured on average, and it can be 1 eV narrower in an ionic crystal.", "Coordinates of k are in the reciprocal axes of the conventional cell."], "values": {"band_gap_eV": 1.69, "gap_type": "indirect", "valence_top_at": "zone-boundary point k = (1, 0, 0)", "conduction_bottom_at": "Γ", "least_direct_gap_eV": 1.75, "least_direct_gap_at": "zone-boundary point k = (1, 0, 0)", "band_gap_with_spin_orbit_eV": 1.22, "gap_type_with_spin_orbit": "indirect, but nearly direct", "least_direct_gap_with_spin_orbit_eV": 1.25}, "structure": {"cell": {"a": 13.566, "b": 4.101, "c": 9.581, "beta": 123.17}, "sites": [["Sr", "4i", 0.1069, 0, 0.3977], ["Bi", "4i", 0.3086, 0, 0.8624], ["O", "4i", 0.3126, 0, 0.6479], ["Se", "2a", 0, 0, 0], ["Se", "4i", 0.3714, 0, 0.2858]], "relaxed_in": "r²SCAN", "starting_structure": "a measured one from the Crystallography Open Database"}, "ground_state": {"method": "r²SCAN", "program": "dft", "energy_above_hull_meV_per_atom": 0, "band_gap_eV": 1.48, "band_gap_with_spin_orbit_eV": 1.03, "magnetic_order": "none"}, "notes_on_the_results": {"notes": ["The remaining notes are on the crystal's structure and ground state.", "The crystal's relaxation began in space group P2_1/c with 18 atoms in the primitive cell, and ended within 0.03 Å of the higher symmetry of space group C2/m."]}, "run_times": {"this_property": ["HSE06 single point with band energies (9 atoms, 81 k-points, bands at 5 k-points): 30 s on 16 vCPUs (AMD EPYC).", "HSE06 single point (9 atoms, 24 k-points): 8 s on 16 vCPUs (AMD EPYC).", "HSE06+SOC single point (9 atoms, 24 k-points): 50 s on 16 vCPUs (AMD EPYC).", "Together these used 23 vCPU-minutes."]}}